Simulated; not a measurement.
{"material": "amorphous SiO₂/largely crystalline HfO₂ with an oxide layer of 75% P and 25% In", "family": "dipole layers between amorphous silica and largely crystalline hafnia", "design": {"dopant": "P", "codopant": "In", "share": 25}, "added_cations_1e14_per_cm2": {"In": 1.81, "P": 5.44}, "method": "Learned potentials made this structure. NEP89 quenched the two films, and PET-MAD relaxed them, and then, with every mass set to 25 u, melted the middle of the stack at 5000 K, held it at 3200 K for 4.5 ps, cooled it to 1400 K in 9 ps and then to 100 K, and relaxed it. r²SCAN at 500 eV (PAW, Γ point, dipole correction) then relaxed it for up to 12 steps, towards 0.12 eV/Å. Atoms tagged 0 stayed where the potentials put them, and those tagged 2 moved as one body. The undoped stacks' and crystalline oxides' values were calculated beforehand in the DFT code, with the same PAW files. A threshold shift is the vacuum step of a blank, which is the same stack with a layer of HfO₂, less this stack's. In trials with P alone, no chain of bonds joined the silica to the hafnia in 3 of 16 cells. The shift of such a cell is that of two separate faces with the oxide between them, and not of a bonded gate stack.", "check_against_measurements": "This method missed its check: for six elements, differences between mean shifts were 0.32 V off, where 0.25 was allowed and predicting no change gives 0.44. That supports a large change's direction, and not its size. The other quantities are unchecked. No measured shift was compared for In. No measured shift was compared for P.", "limits": "There is no silicon channel, gate metal or fixed charge, and the layer was put at the interface by hand. The potentials have no explicit long-range electrostatics. PET-MAD's energies favour large dipoles more than r²SCAN's do, so it probably exaggerates differences between layers. The slab's free faces can set its gap. The melt's height is fixed by an assumed volume for each oxide, which the added thickness mostly repeats.", "note": "This is one small glass. Its step scatters from glass to glass by 0.6 to 1.2 V, depending on the layer, so only the mean of many is a prediction. A state's shares are as the DFT code divides it among the atoms, and another division would give other shares.", "zero_of_the_shifts": "The blank only adds HfO₂ to HfO₂, which should shift nothing, yet its vacuum step lies 0.26 ± 0.05 V from that of the stack with no layer, for an unknown cause. So the zero of these shifts is unsure by about that much, and those from the blank were mostly more negative than the measured ones.", "threshold_shift_of_all_cells_V": {"mean": -0.354, "standard_error": 0.098, "cells": 124, "mean_from_the_stack_with_no_layer": -0.081}, "r2SCAN": {"vacuum_step_hafnia_less_silica_eV": -2.424, "slab_gap_eV": 3.682, "highest_filled_state_shares": {"O": 0.96, "Si": 0.04, "Hf": 0.0, "P": 0.0, "In": 0.0}, "lowest_empty_state_shares": {"O": 0.5, "Si": 0.0, "Hf": 0.29, "P": 0.01, "In": 0.2}, "threshold_shift_V": 1.417, "largest_force_left_eV_per_angstrom": 0.338, "dopants": {"In": {"effective_coordination_number": 5.3, "oxygen_bond_angstrom": 2.137, "share_of_its_oxygens_on_Si": 0.09, "share_of_its_oxygens_on_Hf": 0.73}, "P": {"effective_coordination_number": 3.89, "oxygen_bond_angstrom": 1.537, "share_of_its_oxygens_on_Si": 0.04, "share_of_its_oxygens_on_Hf": 0.74}}, "Si_O_Si_bridges": 47, "oxygens_on_one_Si": 2, "O_O_bonds": 0}, "structure_from_the_learned_potentials": {"cell_angstrom": [10.5, 10.5, 30.0], "elements": "O Si O Si O O O O O O Si O Si O O O O Si O Si O O O Si O O Si O O O O Si Si Si O O Si O Si O O O O O O O Si Si Si O Si O Si Si O Si O O O O Si O Si Si O O O O O O Si O O Hf O O Hf Hf Hf Hf O Hf O O Hf O Hf Hf Hf Hf O Hf O O O Hf O O Hf Hf O O O O O O O O O O O Hf Hf O O O O O Hf O Hf Hf O Hf Hf O O O Hf O O O O O O O Hf O O O O O O O O P In O O In O P O P O O O O O P O P O P O O O O O O", "tags": "01110011101001001010010001100110000011100011000111010000011110111111101121121222211212222111122112211222212212121121222121121112222112111112121111111111111111111111111111", "positions_angstrom": [[3.092, 1.121, 7.601], [0.366, 8.746, 11.332], [5.373, 5.842, 9.792], [5.92, 9.078, 10.858], [2.183, 6.984, 5.809], [3.866, 6.94, 7.85], [1.744, 2.217, 9.61], [10.226, 8.255, 9.905], [4.474, 9.518, 13.092], [9.058, 6.115, 8.519], [2.928, 9.895, 10.745], [5.565, 9.463, 7.442], [1.804, 0.98, 8.566], [0.209, 5.791, 10.488], [3.583, 2.873, 5.786], [0.832, 9.074, 6.448], [9.42, 1.51, 9.967], [8.568, 6.41, 7.008], [2.055, 10.12, 9.383], [7.041, 9.083, 8.004], [3.903, 4.361, 8.084], [10.456, 7.627, 12.422], [1.005, 6.893, 8.121], [4.42, 4.039, 6.569], [9.868, 6.897, 6.119], [5.938, 7.666, 11.631], [6.879, 1.32, 11.85], [9.535, 0.22, 5.44], [8.294, 2.97, 8.069], [0.56, 2.108, 11.967], [4.415, 9.424, 10.363], [8.001, 0.454, 5.972], [0.483, 0.132, 6.174], [3.167, 1.306, 5.995], [6.786, 10.088, 5.235], [8.024, 4.979, 6.386], [2.954, 5.073, 11.647], [6.975, 5.371, 11.996], [8.29, 4.496, 12.249], [7.524, 7.674, 7.25], [7.779, 2.079, 5.794], [0.487, 0.898, 7.621], [6.924, 8.899, 9.579], [9.61, 5.248, 12.759], [7.997, 10.326, 7.502], [5.934, 3.531, 6.776], [3.774, 6.914, 6.206], [8.25, 2.612, 9.69], [2.015, 2.164, 11.216], [1.997, 8.769, 11.447], [7.532, 3.424, 6.718], [4.397, 5.532, 12.213], [3.947, 5.738, 8.957], [5.308, 9.598, 5.845], [4.627, 8.132, 5.494], [0.841, 7.464, 6.597], [4.285, 0.281, 5.428], [6.862, 1.982, 10.319], [6.602, 10.245, 11.716], [10.235, 10.156, 11.706], [9.792, 1.182, 11.522], [4.343, 5.45, 5.741], [10.36, 6.762, 9.259], [5.678, 6.104, 11.383], [8.579, 3.793, 10.81], [1.758, 5.654, 12.563], [2.845, 3.458, 11.684], [2.835, 5.655, 10.122], [8.442, 1.43, 12.384], [1.712, 0.873, 5.363], [0.283, 6.087, 12.087], [8.586, 5.179, 15.762], [3.694, 3.083, 22.759], [9.289, 6.578, 17.08], [10.331, 8.352, 20.576], [8.895, 8.329, 24.713], [3.921, 6.536, 20.668], [10.192, 3.078, 24.341], [2.28, 8.33, 23.24], [4.944, 3.078, 24.343], [6.415, 10.078, 22.951], [6.773, 8.175, 19.193], [2.711, 9.885, 18.943], [8.944, 6.577, 22.756], [9.087, 10.159, 20.591], [8.895, 1.331, 24.713], [10.192, 6.578, 24.341], [10.193, 10.077, 24.342], [7.529, 1.328, 23.238], [3.464, 10.089, 16.991], [2.622, 8.248, 21.127], [1.362, 1.151, 19.445], [5.214, 8.855, 17.498], [8.944, 10.077, 22.756], [3.646, 8.331, 24.717], [1.554, 4.8, 19.274], [10.216, 0.245, 18.767], [3.645, 4.835, 24.717], [2.279, 4.831, 23.242], [6.625, 1.553, 19.103], [5.122, 4.884, 21.254], [0.836, 4.828, 24.764], [3.645, 1.332, 24.716], [8.895, 4.83, 24.714], [1.167, 6.58, 22.952], [2.284, 1.481, 17.349], [8.946, 3.079, 22.755], [6.088, 8.328, 24.761], [7.786, 8.237, 21.061], [6.417, 3.078, 22.952], [8.593, 2.486, 18.855], [4.943, 10.078, 24.342], [9.043, 1.303, 17.219], [0.254, 5.683, 17.986], [6.088, 1.328, 24.764], [7.852, 1.41, 21.024], [1.166, 3.079, 22.954], [1.166, 10.08, 22.953], [7.53, 4.828, 23.238], [2.544, 1.048, 21.023], [2.279, 1.33, 23.242], [9.258, 6.651, 20.723], [0.668, 2.969, 19.285], [7.529, 8.329, 23.238], [3.903, 9.997, 20.74], [9.749, 10.202, 16.126], [5.337, 0.631, 20.232], [3.694, 10.08, 22.758], [4.943, 6.578, 24.342], [6.416, 6.578, 22.951], [3.695, 6.581, 22.757], [7.629, 10.0, 19.191], [4.601, 0.386, 15.3], [0.837, 8.329, 24.765], [10.223, 7.777, 15.606], [5.874, 2.048, 12.867], [9.445, 2.949, 20.628], [5.355, 6.612, 16.149], [7.624, 4.888, 20.926], [0.837, 1.328, 24.765], [2.442, 5.083, 21.048], [6.088, 4.827, 24.763], [8.375, 6.782, 18.944], [5.879, 6.095, 19.378], [1.577, 9.427, 16.543], [0.117, 8.996, 16.456], [1.442, 8.183, 19.272], [7.173, 1.067, 17.193], [6.157, 3.55, 19.367], [5.369, 2.3, 14.788], [3.782, 3.026, 15.943], [5.946, 7.923, 16.385], [6.718, 3.505, 15.742], [3.482, 2.538, 17.356], [2.885, 0.828, 11.535], [2.704, 6.583, 18.987], [7.376, 7.911, 17.014], [10.27, 4.925, 20.59], [3.101, 3.663, 18.311], [4.643, 9.464, 14.531], [10.321, 8.363, 17.87], [6.208, 4.812, 20.199], [6.044, 8.842, 15.054], [8.131, 3.802, 15.251], [5.068, 8.309, 20.306], [3.594, 8.771, 15.406], [9.131, 2.746, 15.777], [10.424, 1.232, 21.016], [8.038, 3.705, 13.697], [4.604, 1.562, 17.833]]}, "structure_after_r2SCAN": {"cell_angstrom": [10.5, 10.5, 30.0], "elements": "O Si O Si O O O O O O Si O Si O O O O Si O Si O O O Si O O Si O O O O Si Si Si O O Si O Si O O O O O O O Si Si Si O Si O Si Si O Si O O O O Si O Si Si O O O O O O Si O O Hf O O Hf Hf Hf Hf O Hf O O Hf O Hf Hf Hf Hf O Hf O O O Hf O O Hf Hf O O O O O O O O O O O Hf Hf O O O O O Hf O Hf Hf O Hf Hf O O O Hf O O O O O O O Hf O O O O O O O O P In O O In O P O P O O O O O P O P O P O O O O O O", "tags": "01110011101001001010010001100110000011100011000111010000011110111111101121121222211212222111122112211222212212121121222121121112222112111112121111111111111111111111111111", "positions_angstrom": [[3.092, 1.121, 7.601], [0.33, 8.718, 11.297], [5.394, 5.835, 9.731], [5.83, 9.098, 10.751], [2.183, 6.984, 5.809], [3.866, 6.94, 7.85], [1.699, 2.259, 9.569], [10.155, 8.236, 9.893], [3.979, 9.489, 12.548], [9.058, 6.115, 8.519], [2.934, 9.894, 10.788], [5.565, 9.463, 7.442], [1.804, 0.98, 8.566], [0.229, 5.781, 10.474], [3.583, 2.873, 5.786], [0.832, 9.074, 6.448], [9.347, 1.444, 9.958], [8.568, 6.41, 7.008], [2.012, 10.156, 9.428], [7.041, 9.083, 8.004], [3.903, 4.361, 8.084], [10.442, 7.588, 12.403], [1.005, 6.893, 8.121], [4.42, 4.039, 6.569], [9.868, 6.897, 6.119], [5.684, 7.714, 11.563], [6.815, 1.251, 11.851], [9.535, 0.22, 5.44], [8.294, 2.97, 8.069], [0.474, 2.11, 11.927], [4.394, 9.546, 10.145], [8.001, 0.454, 5.972], [0.483, 0.132, 6.174], [3.167, 1.306, 5.995], [6.786, 10.088, 5.235], [8.024, 4.979, 6.386], [2.986, 5.06, 11.653], [7.123, 5.642, 11.796], [8.286, 4.585, 12.073], [7.524, 7.674, 7.25], [7.779, 2.079, 5.794], [0.487, 0.898, 7.621], [6.928, 8.871, 9.574], [9.653, 5.138, 12.722], [7.997, 10.326, 7.502], [5.934, 3.531, 6.776], [3.774, 6.914, 6.206], [8.207, 2.567, 9.662], [1.93, 2.19, 11.173], [1.95, 8.712, 11.36], [7.532, 3.424, 6.718], [4.479, 5.429, 12.176], [3.947, 5.738, 8.957], [5.308, 9.598, 5.845], [4.627, 8.132, 5.494], [0.841, 7.464, 6.597], [4.285, 0.281, 5.428], [6.82, 1.968, 10.342], [6.514, 10.18, 11.715], [10.212, 10.122, 11.737], [9.733, 1.134, 11.51], [4.343, 5.45, 5.741], [10.355, 6.753, 9.248], [5.672, 6.137, 11.305], [8.548, 3.802, 10.698], [1.795, 5.673, 12.565], [2.778, 3.461, 11.677], [2.861, 5.675, 10.143], [8.381, 1.362, 12.38], [1.712, 0.873, 5.363], [0.307, 6.056, 12.074], [8.231, 4.856, 15.58], [2.697, 2.702, 22.103], [8.289, 6.508, 16.631], [9.324, 8.038, 19.921], [7.898, 7.948, 24.058], [2.978, 6.132, 20.018], [9.195, 2.697, 23.686], [1.283, 7.95, 22.585], [3.947, 2.698, 23.687], [5.418, 9.698, 22.296], [5.728, 7.918, 18.637], [1.679, 9.488, 18.239], [7.947, 6.197, 22.1], [8.13, 9.809, 19.937], [7.898, 0.95, 24.058], [9.194, 6.197, 23.686], [9.196, 9.696, 23.687], [6.532, 0.948, 22.582], [2.45, 9.774, 16.311], [1.607, 7.86, 20.459], [0.397, 0.884, 18.744], [4.244, 8.525, 16.903], [7.947, 9.696, 22.1], [2.649, 7.95, 24.061], [0.524, 4.456, 18.779], [9.275, -0.021, 18.084], [2.648, 4.454, 24.062], [1.282, 4.451, 22.586], [5.566, 1.163, 18.481], [4.139, 4.48, 20.65], [-0.161, 4.448, 24.108], [2.648, 0.951, 24.06], [7.898, 4.449, 24.058], [0.17, 6.2, 22.297], [1.38, 1.178, 16.626], [7.948, 2.698, 22.099], [5.091, 7.947, 24.106], [6.792, 7.966, 20.412], [5.42, 2.697, 22.297], [7.519, 2.075, 18.252], [3.946, 9.697, 23.687], [8.008, 0.904, 16.644], [-0.812, 5.872, 18.045], [5.09, 0.947, 24.108], [6.841, 1.015, 20.398], [0.169, 2.698, 22.298], [0.169, 9.7, 22.298], [6.533, 4.448, 22.582], [1.575, 0.696, 20.329], [1.282, 0.949, 22.586], [8.323, 6.263, 20.028], [-0.421, 2.665, 18.574], [6.532, 7.948, 22.583], [2.845, 9.597, 20.078], [8.748, 9.952, 15.412], [4.47, -0.033, 19.574], [2.697, 9.699, 22.102], [3.946, 6.197, 23.686], [5.418, 6.197, 22.295], [2.698, 6.2, 22.102], [6.761, 9.706, 18.394], [3.739, 0.16, 14.826], [-0.16, 7.948, 24.11], [9.166, 7.512, 14.971], [5.772, 1.855, 12.909], [8.414, 2.569, 20.004], [4.451, 6.34, 15.479], [6.629, 4.491, 20.248], [-0.16, 0.947, 24.11], [1.456, 4.671, 20.446], [5.09, 4.446, 24.108], [7.238, 6.502, 18.389], [4.85, 5.702, 18.752], [0.605, 9.175, 15.668], [-0.854, 8.764, 15.702], [0.454, 7.721, 18.615], [6.051, 0.92, 16.419], [5.111, 3.142, 18.762], [4.971, 1.943, 14.752], [3.174, 2.774, 15.589], [5.018, 7.639, 15.784], [6.162, 3.55, 15.322], [2.589, 2.204, 16.856], [2.784, 0.864, 11.524], [1.804, 6.129, 18.354], [6.446, 7.62, 16.428], [9.27, 4.472, 20.138], [2.074, 3.227, 17.86], [3.879, 9.316, 13.985], [9.429, 8.216, 17.174], [5.198, 4.426, 19.565], [5.218, 8.638, 14.543], [7.606, 3.618, 14.901], [4.042, 7.888, 19.731], [2.736, 8.553, 14.653], [8.419, 2.401, 15.396], [9.457, 0.88, 20.348], [7.742, 3.728, 13.383], [3.579, 1.141, 17.457]]}, "run_times": ["melt and quench of 2 cells with the learned potential PET-MAD, 64 runs (170 atoms): 2,141 to 4,055 s each on 4 vCPUs (AMD EPYC, Intel Xeon).", "r²SCAN relaxation, 128 runs (170 atoms): 120 to 1,456 s each on 16 vCPUs (AMD EPYC, Intel Xeon).", "HSE06 single point, 4 runs (170 atoms): 403 to 1,291 s each on 16 vCPUs (AMD EPYC, Intel Xeon)."]}